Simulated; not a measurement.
{"formula": "C18H14N4O2S", "space_group": "P-1", "property": "effective masses", "method": {"name": "r²SCAN+rVV10 without spin–orbit coupling or phonons, as the bare bands' conductivity masses, averaged over each edge's carriers at 300 K", "program": "The DFT code and BoltzTraP2 26.3.1"}, "notes": ["A carrier's mass is the harmonic mean over directions.", "The distance to the next band is the least at one k-point, among the states within 0.1 eV of the edge.", "A density-of-states mass gives the effective density of states at 300 K, and can lie under the conductivity mass where a band isn't parabolic.", "Values are capped at 50 mₑ. A heavier mass is only rough, and the interpolation's noise can make it far too light.", "Coordinates of k are in the reciprocal axes of the conventional cell."], "caution": "The crystal's structure or ground state is in some doubt; see the notes after the results.", "values": {"electron_mass_mₑ": 12, "electron_masses_by_direction_mₑ": {"at 2° from b": 4.2, "at 8° from a": "over 50", "normal to the ab plane": "over 50"}, "electron_density_of_states_mass_mₑ": 8.8, "effective_density_of_conduction_states_at_300_K_per_cm3": 6.6e+20, "conduction_bottom_at": "zone-boundary point k = (0, 0.5, 0)", "distance_to_the_next_conduction_band_eV": 0.07, "hole_mass_mₑ": 5.8, "hole_masses_by_direction_mₑ": {"at 12° from [110]": 2.4, "at 15° from [1−10]": 17, "at 3° from the normal to the ab plane": 26}, "hole_density_of_states_mass_mₑ": 6.5, "effective_density_of_valence_states_at_300_K_per_cm3": 4.2e+20, "valence_top_at": "zone-boundary point k = (0.5, −0.5, 0)", "distance_to_the_next_valence_band_eV": 0.13}, "structure": {"cell": {"a": 7.634, "b": 7.972, "c": 13.291, "alpha": 90.74, "beta": 103.67, "gamma": 100.22}, "sites": [["C", "2i", 0.042, 0.1656, 0.3825], ["C", "2i", 0.1142, 0.2541, 0.4799], ["C", "2i", 0.1187, 0.6611, 0.9209], ["C", "2i", 0.1397, 0.7024, 0.8231], ["C", "2i", 0.1701, 0.1362, 0.3273], ["C", "2i", 0.1629, 0.7877, 1.0012], ["C", "2i", 0.2038, 0.8708, 0.8012], ["C", "2i", 0.2345, 0.9524, 0.9822], ["C", "2i", 0.2618, 0.9942, 0.8839], ["C", "2i", 0.2888, 0.1095, 0.0541], ["C", "2i", 0.3309, 0.2548, 0.9836], ["C", "2i", 0.3016, 0.6046, 0.272], ["C", "2i", 0.3019, 0.3116, 0.5194], ["C", "2i", 0.3566, 0.1889, 0.3672], ["C", "2i", 0.3693, 0.7791, 0.2846], ["C", "2i", 0.369, 0.5143, 0.2044], ["C", "2i", 0.424, 0.2774, 0.4638], ["C", "2i", 0.456, 0.2426, 0.8295], ["H", "2i", 0.0654, 0.5302, 0.934], ["H", "2i", 0.12, 0.0672, 0.2523], ["H", "2i", 0.1025, 0.6043, 0.7607], ["H", "2i", 0.1425, 0.7577, 0.0775], ["H", "2i", 0.2235, 0.3316, 0.9675], ["H", "2i", 0.1774, 0.1273, 0.0894], ["H", "2i", 0.2042, 0.5443, 0.3139], ["H", "2i", 0.3263, 0.8583, 0.3377], ["H", "2i", 0.3243, 0.3772, 0.1903], ["H", "2i", 0.3474, 0.38, 0.5946], ["H", "2i", 0.4604, 0.3411, 0.0152], ["H", "2i", 0.4082, 0.1005, 0.1168], ["H", "2i", 0.4297, 0.6837, 0.5048], ["H", "2i", 0.4515, 0.1587, 0.3235], ["O", "2i", 0.0488, 0.4132, 0.6073], ["O", "2i", 0.1554, 0.8046, 0.4694], ["N", "2i", -0.0046, 0.2901, 0.5435], ["N", "2i", 0.3378, 0.1674, 0.8861], ["N", "2i", 0.4883, 0.8576, 0.2338], ["N", "2i", 0.509, 0.4126, 0.846], ["S", "2i", 0.1946, 0.9133, 0.6692]], "relaxed_in": "r²SCAN+rVV10", "starting_structure": "a measured one from the Crystallography Open Database"}, "ground_state": {"method": "r²SCAN+rVV10", "program": "dft", "energy_above_hull_meV_per_atom": 318, "magnetic_order": "none"}, "notes_on_the_results": {"notes": ["Electrons, whose edge lies at the zone-boundary point k = (0, 0.5, 0): 4.16 mₑ at 2° from b, 71 at 8° from a and 510 normal to the ab plane, with a harmonic mean of 11.7. Their density-of-states mass, with all bands and valleys, is 8.81 mₑ. At the edge's own wavevector, the next band lies 0.25 eV higher. Among the states within 0.1 eV of the edge, that vertical distance falls to about 0.07 eV.", "The remaining notes are on the crystal's structure and ground state.", "In our tests on crystals of molecules, so narrow a gap in r²SCAN+rVV10 was typically 25 to 40% narrower than HSE06's, which may itself be too narrow."], "on_the_method": {"known_error": "We have no test on crystals of molecules or on bands as narrow as its electrons' and holes', whose masses depend strongly on the functional, and whose real carriers often hop as small polarons."}}, "run_times": {"this_property": ["r²SCAN+rVV10 single point with band energies, 5 runs (78 atoms, 18 k-points): from 11 s (bands at 1 k-point) to 2.8 min (bands at 320 k-points) on 16 vCPUs (Intel Xeon), summing to 6.9 min.", "BoltzTraP2, band interpolation and Boltzmann transport (78 atoms, 4 bands, 295 irreducible k-points): 4 s on 4 vCPUs (AMD EPYC).", "Together these used 1.8 vCPU-hours."]}}